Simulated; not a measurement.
{"formula": "Pa2NpO6", "space_group": "P-3m1", "property": "Mössbauer parameters", "of": {"nucleus": "237Np"}, "method": {"name": "r²SCAN", "program": "dft", "known_error": "In our tests its isomer shifts missed 6 measured ones by 6 mm/s on average, of a range of 92."}, "notes": ["The parameters are for atoms at rest. They are calculated with harder PAW data than usual. Velocities are for the γ ray of 59.54 keV. They are calculated without the U, on the structure and in the magnetic order that r²SCAN+U gave. The coupling is eQVzz, for the ground level's tabulated quadrupole moment Q of +3886 mb (Stone, IAEA, INDC(NDS)-0833, 2021).", "The isomer shift is against NpAl₂, from the density at the nucleus by a straight line that is fitted to the measured shifts of 6 sites. So few sites, of which only one is in a metal, make the known error itself unsure. The one of Np(VI) was missed by 16 mm/s when it was left out of the fit. We haven't compared this nucleus's calculated couplings with measured ones.", "Spin–orbit coupling is left out, which can move the gradients at and beside Pa and Np. In our tests it moved some heavy elements' by next to nothing, and Bi's in Bi₂Se₃ by over half.", "The gradients are those of the magnetic state, whose order, uneven filling of the orbitals or slight distortion can give a site a gradient or an asymmetry that the structure's symmetry forbids.", "The remaining notes are on the crystal's structure and ground state.", "Few compounds of Pa have been made, so a missing competing phase is likelier than usual.", "A partly filled 5f shell has several states in r²SCAN, and a calculation can end in one that is up to 0.1 eV per atom above the lowest, with another gap and another ranking of the magnetic orders.", "The ground state's moments on protactinium and neptunium are the spins alone, without the orbital moments that spin–orbit coupling brings. The real moments on protactinium and neptunium, and their order, may be quite different, or they may vanish.", "r²SCAN+U can choose the wrong magnetic order, or give one to a crystal that really has none."], "caution": "The crystal's structure or ground state is in some doubt; see the notes after the results.", "structure": {"cell": {"a": 3.9, "c": 9.43}, "sites": [["Pa", "2d", "1/3", "2/3", 0.3328], ["Np", "1a", 0, 0, 0], ["O", "2c", 0, 0, 0.2667], ["O", "2d", "1/3", "2/3", 0.1004], ["O", "2d", "1/3", "2/3", 0.5811]], "relaxed_in": "r²SCAN+U (U = 1 eV on Np)", "starting_structure": "a calculated one from the Alexandria database"}, "values": {"sites": {"Np": {"isomer_shift_mm_per_s": 27, "quadrupole_coupling_mm_per_s": null}}}, "ground_state": {"method": "r²SCAN+U", "program": "dft", "energy_above_hull_meV_per_atom": 0, "magnetic_order": "ferromagnetic"}, "notes_on_the_results": {"notes": ["At Np the calculation gives a quadrupole coupling eQVzz of −9.42 mm/s, from Vzz = −4.81 at right angles to c and η = 0.51, with Vzz in 10²¹ V/m².", "No quadrupole coupling is given as a value, since the f shell may be partly filled, and this calculation can't be relied on for which of its orbitals are filled.", "No hyperfine field is given, since at Np it usually comes mostly from the 5f electrons' orbital moment, which needs spin–orbit coupling.", "The remaining notes are on the crystal's structure and ground state.", "A distortion to a lower symmetry strains the crystal by up to 0.5%, which is averaged out in the structure that is given.", "The electrons with a U may settle in several states, and this is the lowest that a search found in this cell.", "r²SCAN puts the filled 5f levels of protactinium too high and the empty ones too low, which can close a gap, and then makes its magnetic order unreliable. Such salts are usually insulators, so the real crystal may well have a gap.", "Spin–orbit coupling takes the ground state's density of states at the Fermi level from 0.31 to 0.45 per eV per atom."]}, "run_times": {"this_property": ["r²SCAN single point (9 atoms, 72 k-points, spin-polarised): 67 s on 4 vCPUs (Intel Xeon).", "r²SCAN single point (9 atoms, 720 k-points, spin-polarised): 35 s on 16 vCPUs (AMD EPYC).", "r²SCAN single point with electric field gradients, 2 runs (9 atoms, spin-polarised, 800 eV cutoff): 2.5 min (1,536 k-points) and 7.2 min (3,087 k-points) on 16 vCPUs.", "Together these used 2.8 vCPU-hours."]}}